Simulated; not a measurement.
{"formula": "CsLiSnS2", "space_group": "C2/m", "property": "orbital make-up of the electronic states", "method": {"name": "r²SCAN+rVV10, with Löwdin's projections of the states", "program": "our DFT code", "known_error": "In our tests on 61 crystals, our DFT code and VASP agreed within 0.05 eV on a centre and 1 point on a share nine times in ten, but another choice of orbitals often changes a share by 10 to 60% of itself, and typically moves a centre by 0.1 eV, or by 0.3 for an early metal's d and 0.7 for a metal's p."}, "notes": ["Our DFT code projects the states on free atoms' orbitals, made orthogonal by Löwdin's method, and our own script averages over energy, so counts and shares are approximate.", "A shell's centre is the mean energy of the middle 80% of its filled states, over all its element's atoms, and its marks are the means around their 10% and 90% points. Its count includes its share of the bonds, so a formally empty shell has one too.", "Energies are from the valence-band top, and states are counted down to −17 eV. A shell may have gaps between its marks, so its centre is a mean and needn't be a level. Weight in a distant band can pull a mark far out, and the centre too.", "The shares of the highest filled and the lowest empty state are means over any states that are degenerate with them. Those within 0.3 eV can differ, since a flatter band nearby can outweigh that state.", "The rest of the states lies in shells that aren't named, such as most elements' outer s, or in no orbital, as between the atoms. Most metals' empty p shells aren't projected on, so their neighbours' counts and shares take in part of that weight.", "The empty d shell of Cs isn't projected on, so the other atoms' shares take in part of that weight.", "These states are calculated without spin–orbit coupling, which would split Cs 5p and Sn 5p.", "The remaining notes are on the crystal's structure and ground state.", "The gap in r²SCAN+rVV10 is typically 20 to 30% too narrow, by our tests."], "caution": "The crystal's structure or ground state is in some doubt; see the notes after the results.", "structure": {"cell": {"a": 14.995, "b": 3.979, "c": 10.09, "beta": 112.19}, "sites": [["Cs", "4i", 0.1145, 0, 0.2223], ["Li", "4i", 0.2032, 0, 0.9045], ["Sn", "4i", 0.4324, 0, 0.3327], ["S", "4i", 0.1719, 0, 0.6438], ["S", "4i", 0.3736, 0, 1.0593]], "relaxed_in": "r²SCAN+rVV10", "starting_structure": "a calculated one from the Alexandria database"}, "values": {"filled_shells": {"Cs 5p": {"electrons_per_atom": 6.0, "centre_eV": -8.59, "lower_mark_eV": -9.0, "upper_mark_eV": -8.2}, "Sn 5s": {"electrons_per_atom": 1.6, "centre_eV": -5.72, "lower_mark_eV": -10.5, "upper_mark_eV": -0.4}, "Sn 5p": {"electrons_per_atom": 2.0, "centre_eV": null, "lower_mark_eV": null, "upper_mark_eV": -0.6}, "S 3p": {"electrons_per_atom": 5.0, "centre_eV": -2.16, "lower_mark_eV": -4.4, "upper_mark_eV": -0.9}}, "shares_within_0.3_eV_of_the_valence_band_top_percent": {"S 3p": 50, "Sn 5s": 24, "Sn 5p": 20, "the rest": 6}, "shares_within_0.3_eV_of_the_conduction_band_bottom_percent": {"Sn 5p": 49, "S 3p": 16, "Sn 5s": 9, "the rest": 26}, "shares_of_the_highest_filled_state_percent": {"S 3p": 56, "Sn 5s": 20, "Sn 5p": 17, "the rest": 6}, "shares_of_the_lowest_empty_state_percent": {"Sn 5p": 49, "S 3p": 11, "Sn 5s": 8, "the rest": 31}}, "ground_state": {"method": "r²SCAN+rVV10", "program": "our DFT code", "energy_above_hull_meV_per_atom": 17, "magnetic_order": "none"}, "notes_on_the_results": {"notes": ["Part of Sn 5p lies far down, among the s bands, which pull its lower mark down to −11.8 eV, and can pull its centre too, which comes out at −3.76 eV, so neither is given as a value.", "The highest energy at which Cs 5p holds most of the states is −8.12 eV, and the next band begins 0.70 eV above that.", "The remaining notes are on the crystal's structure and ground state.", "The crystal's relaxation moved far from the starting structure.", "The crystal's strongest bonds, judged by their lengths, formed layers before its relaxation, and now form a three-dimensional network."]}, "run_times": {"this_property": ["Our DFT code, r²SCAN+rVV10 single point with density of states (10 atoms, 147 k-points, 1,350-point k-mesh for the density of states): 60 s on 16 vCPUs (Intel Xeon)."]}}